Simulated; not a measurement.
{"kind": "a ferroelectric domain wall's energy and its barrier to moving", "material": "ZrO₂", "phase": "the polar orthorhombic phase (Pca2₁), with its long axis a, its polar and spacer layers of oxygen stacked along b, and its polar axis c. Its non-polar parent is taken as the cubic fluorite", "condition": "a bulk crystal strained across its polar axis, by −1% in both directions, with c relaxed, as in a film", "wall": "180° wall on (010), with the tetragonal pattern reversed and the polar layers in register, which is locally Pbca", "domains": "B is A under the operation (a,b,−c) about a cation's site of the cubic fluorite. The tetragonal pattern is the oxygen columns' alternating shift along a.", "route": "As the wall moves, the threefold oxygens pass through the cations' plane, into the next tetrahedron along c. A layer that is half switched shears towards the monoclinic phase, and isn't counted as a form of this wall.", "method": "Plane-wave PAW DFT at 0 K, with no applied field and no zero-point energy, in our DFT code, whose builds are named with the runs below. The main method is r²SCAN+rVV10, on whose forces the structures were relaxed. The periodic cell has 132 sites and two walls, and is 55 Å long. Its first two vectors are the single domain's, and its third was free, under that domain's own stress, so that the energies are enthalpies. The two domains were joined at a plane and relaxed, from 1 start. The learned potential PET-MAD then relaxed 15 shaken or shifted copies of one wall, and found no other low form that passed our tests, which bar a sheared one. The step is a climbing elastic band of 9 images, on which one wall moves by 5.01 Å to its next like place, everywhere at once. PET-MAD relaxed 4 starting paths, and DFT 1 of them, with steps that the potential proposed. The barrier counts from the wall's own form, and a band can pass a monoclinic layer that lies lower than its images show. For those starts and steps, a rough term for long-range electric fields was added to the potential. All that was done again in r²SCAN and PBEsol, each from its own relaxed crystal. The values in LDA and HSE06 are single points on the main method's structures, stretched to each one's own lattice, which tend to agree better than separate relaxations would. Our DFT code's energies are on a 4×4×1 k-mesh through Γ, where the relaxations had it shifted, at a cutoff of 540 eV (510 in HSE06). Its search for lower electronic states was on for each of those points, which were closed shells, without spin. A real wall moves far more easily, by small nuclei and with the help of heat.", "numerical_checks": "In a few early wurtzites and PbTiO₃, VASP's wall energies and barriers on the same structures lay within 3% of these. In 19 walls a search three times as wide changed no energy by over 0.1%, and lowered no barrier by over 3.4 mJ/m² (7%). In short cells of 17 wurtzites and PbTiO₃ the RPA's wall energies lay 3 to 14% over r²SCAN's, and its barriers within 9%. In AgI, CuI and CuBr its energies were 25 to 290% higher, and its barriers up to 41%. In nine fluorites its energies lay within 3%, but for the Pbca wall's, which were about 10 mJ/m² (35 to 71%) lower, and its barriers were up to 54% higher. In longer cells GaN's values moved by under 1%, and the energy and barrier of PbTiO₃'s 90° wall by 1.5 and 11%.", "series": ["The 180° wall on (010), with the tetragonal pattern reversed and the polar layers in register, which is locally Pbca, moving so that the threefold oxygens pass through the cations' plane, into the next tetrahedron along c, in bulk ZrO₂ that is strained across its polar axis, changing the biaxial strain"], "lab_check": "No measured wall energy, barrier or binding energy was found for HfO₂ or ZrO₂, so these values are unchecked. Of the first twelve 180° walls calculated in Hf₀.₅Zr₀.₅O₂, the main method's lowest is the one that is locally Pbca, which is the one that has been imaged (PMC8814215). That is a weak test, since earlier calculations agree. A preprint's line scans find more La at two of HfO₂'s walls than in the domains (arXiv:2603.15041), and our mark, set beforehand, was that La paired with a vacancy binds by over 0.05 eV at more than half of the walls. It does so at four of the six that were calculated, one of them by only 0.07 eV, and the other two give no binding, since the vacancy hops. That too is weak, as it tests only a sign, and our rule for telling a hop was settled after those runs.", "wall_energy_mJ_per_m2": {"r²SCAN+rVV10": -41.8, "r²SCAN": -31.9, "PBEsol": -34.0, "LDA": -39.8, "HSE06": -25.0}, "barrier_to_one_step_mJ_per_m2": {"r²SCAN+rVV10": 171.0, "r²SCAN": 177.0, "PBEsol": 175.8, "LDA": 191.0, "HSE06": 203.2}, "agreement": "The methods agree on the sign of the wall's energy, and span 40% of the largest value. The methods agree on the sign of the barrier, and span 16% of the largest value.", "frame": "The wall lies in the xy plane, with the domain A above it and B below, and a step moves it upwards, so that B grows. From the non-polar parent, A's cations are shifted against its anions towards +x, and B's towards −x, and at a 90° wall both towards +z as well. A row is a line of atoms along x.", "in_r²SCAN+rVV10": {"single_domain": {"lattice_Å": {"a": 5.219, "b": 5.01, "c": 5.116}, "tensile_stress_GPa": {"a": -4.8, "b": -4.7, "c": 0.0}, "change_of_polarisation_as_the_wall_passes_by_Berry_phases_µC_per_cm2": 130.8}, "expansion_across_the_wall_pm": -4, "offset_of_A's_cation_lattice_from_B's_along_x_and_y_pm": [-8, 0], "rows_across_the_wall": {"columns": "element, height above the wall (Å), shift along x (Å) from the middle of its four cations in the cubic parent", "rows": ["O -7.5 0.595", "O -7.5 0.596", "O -5.0 0.004", "O -5.0 0.003", "O -2.5 0.620", "O -2.5 0.632", "O 0.0 0.016", "O 0.0 -0.014", "O 2.5 -0.634", "O 2.5 -0.622", "O 5.0 -0.003", "O 5.0 -0.004", "O 7.5 -0.595", "O 7.5 -0.593"]}, "bonds_and_charges": {"about": "An ion's neighbours are the counter-ions within 1.27 times the mean of its three shortest bonds.", "in_a_domain": {"O": {"least_and_most_Bader_charge": [-1.35, -1.34]}, "Zr": {"ions_by_number_of_neighbours": {"7": 4}, "shortest_mean_longest_bond_Å": [2.026, 2.151, 2.238], "least_and_most_Bader_charge": [2.69, 2.69]}}, "within_2.9_Å_of_the_wall": {"O": {"least_and_most_Bader_charge": [-1.35, -1.34]}, "Zr": {"ions_by_number_of_neighbours": {"7": 4}, "shortest_mean_longest_bond_Å": [2.027, 2.149, 2.222], "least_and_most_Bader_charge": [2.69, 2.69]}}, "the_same_at_the_top_of_the_step": {"Zr": {"ions_by_number_of_neighbours": {"6": 2, "7": 4}, "shortest_mean_longest_bond_Å": [2.001, 2.139, 2.228], "least_and_most_Bader_charge": [2.67, 2.69]}, "O": {"least_and_most_Bader_charge": [-1.35, -1.33]}}}, "step": {"wall's_area_in_the_cell_Å2": 26.7, "images'_energies_meV": [0, 11, 36, 163, 285, 27, 285, 154, 36, 11, 0], "share_of_the_step's_dipole_by_formal_charges": [0.0, 0.02, 0.04, 0.13, 0.27, 0.5, 0.73, 0.87, 0.96, 0.98, 1.0], "furthest_move": "O, by 1.21 Å", "order": "The cell's 2 moving rows go partly out of step."}}, "in_r²SCAN": {"lattice_Å": {"a": 5.233, "b": 5.021, "c": 5.13}, "tensile_stress_GPa": {"a": -4.6, "b": -4.6, "c": 0.0}, "change_of_polarisation_as_the_wall_passes_by_Berry_phases_µC_per_cm2": 133.3}, "in_PBEsol": {"lattice_Å": {"a": 5.204, "b": 5.0, "c": 5.105}, "tensile_stress_GPa": {"a": -4.7, "b": -4.5, "c": 0.0}, "change_of_polarisation_as_the_wall_passes_by_Berry_phases_µC_per_cm2": 131.0}, "band_edges": {"about": "On the k-mesh, with the potentials lined up in the middles of the domains.", "r²SCAN+rVV10": {"gap_of_a_single_domain_eV": 4.399, "gap_of_the_cell_with_walls_eV": 4.363, "shifts_of_its_valence_and_conduction_edges_eV": [-0.01, -0.04]}, "HSE06": {"gap_of_a_single_domain_eV": 5.525, "gap_of_the_cell_with_walls_eV": 5.489, "shifts_of_its_valence_and_conduction_edges_eV": [-0.01, -0.04]}}, "structure_in_r²SCAN+rVV10": {"about": "The atoms within 5.5 Å of the plane where the domains were joined, in Å.", "cell": [[5.116, 0.0, 0.0], [0.0, 5.219, 0.0], [-0.001, 0.001, 55.037]], "atoms": ["O 1.323 1.375 -4.784", "O 3.881 1.236 -4.783", "O 1.322 3.986 -5.206", "O 3.880 3.843 -5.206", "Zr 0.042 2.778 -3.836", "Zr 2.600 -0.169 -3.836", "O -0.627 1.951 -2.103", "O 1.931 0.659 -2.104", "O -0.615 4.558 -2.883", "O 1.943 3.270 -2.883", "Zr 0.022 0.175 -1.150", "Zr 2.580 2.435 -1.149", "O 1.297 1.365 0.227", "O 3.855 1.244 0.227", "O 1.267 3.855 -0.230", "O 3.825 3.973 -0.230", "Zr -0.018 2.784 1.147", "Zr 2.540 -0.174 1.147", "O 0.618 1.949 2.881", "O 3.176 0.659 2.881", "O 0.629 4.561 2.100", "O 3.187 3.267 2.100", "Zr -0.038 0.168 3.834", "Zr 2.520 2.440 3.833", "O 1.240 1.232 5.204", "O 3.799 1.377 5.203", "O 1.240 3.844 4.780", "O 3.798 3.983 4.780"]}, "run_times": ["r²SCAN+rVV10 relaxation of the unit cell in our DFT code, with starts or steps proposed by the learned potential PET-MAD, and its Berry phases, 2 runs (12 atoms): 42 to 53 s each on 8 vCPUs (AMD EPYC).", "r²SCAN+rVV10 relaxations and elastic bands of a clean wall in our DFT code, with starts or steps proposed by the learned potential PET-MAD and a rough term for long-range fields (132 atoms): 3,399 s on 16 vCPUs (AMD EPYC).", "r²SCAN+rVV10 single points in our DFT code, with a search for lower electronic states (132 atoms): 985 s on 16 vCPUs (Intel Xeon).", "LDA relaxation of the unit cell in our DFT code, with starts or steps proposed by the learned potential PET-MAD, and its Berry phases, 2 runs (12 atoms): 42 to 62 s each on 8 vCPUs (AMD EPYC).", "LDA single points in our DFT code, with a search for lower electronic states (132 atoms): 174 s on 16 vCPUs (AMD EPYC).", "HSE06 relaxation of the unit cell in our DFT code, with starts or steps proposed by the learned potential PET-MAD, 2 runs (12 atoms): 51 to 150 s each on 8 vCPUs (AMD EPYC).", "HSE06 single points in our DFT code, with a search for lower electronic states (132 atoms): 92 s on one H200.", "r²SCAN relaxation of the unit cell in our DFT code, with starts or steps proposed by the learned potential PET-MAD, and its Berry phases, 2 runs (12 atoms): 49 to 102 s each on 8 vCPUs (AMD EPYC).", "r²SCAN relaxations and elastic bands of a clean wall in our DFT code, with starts or steps proposed by the learned potential PET-MAD and a rough term for long-range fields (132 atoms): 2,353 s on 16 vCPUs (AMD EPYC).", "r²SCAN single points in our DFT code, with a search for lower electronic states (132 atoms): 701 s on 16 vCPUs (AMD EPYC).", "PBEsol relaxation of the unit cell in our DFT code, with starts or steps proposed by the learned potential PET-MAD, and its Berry phases, 2 runs (12 atoms): 51 to 80 s each on 8 vCPUs (AMD EPYC).", "PBEsol relaxations and elastic bands of a clean wall in our DFT code, with starts or steps proposed by the learned potential PET-MAD and a rough term for long-range fields (132 atoms): 2,521 s on 16 vCPUs (AMD EPYC).", "PBEsol single points in our DFT code, with a search for lower electronic states (132 atoms): 278 s on 16 vCPUs (Intel Xeon)."]}